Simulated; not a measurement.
{"formula": "Co2PdPtGe2", "space_group": "P4mm", "property": "magnetic ground state among collinear orders", "method": {"name": "r²SCAN", "program": "dft", "known_error": "On metals of V to Ni other than oxides and halides in our tests, it told rightly whether a magnet has a net moment or is an antiferromagnet in 82 of 96, made strong magnets' net moments 14% too large on average, and gave moments to 13 of 22 that have no magnetic order. Its competing phases and elements may have used any of our builds. Put on one zero, their energies agreed within 0.13 meV per atom in nine of ten, but about one magnetic run in fifty ended in another state."}, "notes": ["The moments are spins alone, and a site's is that within a sphere whose radius is about 0.4 of its atom's shortest bond.", "A label such as Ge1 counts that element's sites, in the structure's order.", "The values with spin–orbit coupling rest on a further run, with no atom moved and the spins started along c. All the others leave it out.", "r²SCAN puts the magnetic metals Cr, Fe and Co too low in energy beside many of their compounds, so one that has been made can seem unstable, most of all where that element is among its competing phases.", "Plain r²SCAN's moments in the antiferromagnetic metals that we tested were about right where the measured ones are large, but 1 to 2 μB too high where those are about 2 μB or less. Plain r²SCAN also gives moments, small or large, to many metals that have no magnetic order."], "caution": "Some of these results are doubtful; see the notes after them.", "values": {"magnetic_order": "antiferromagnetic", "kind_of_order_is_decided_in_this_method": true, "net_moment_μB_per_formula_unit": 0.0, "site_moments_μB": {"Co": [1.2, -1.2], "Ge1": [0.05, -0.05, 0.0], "Ge2": [0.06, -0.06, 0.0]}, "with_spin_orbit": {"sizes_of_spin_moments_μB": {"Co": 1.2}}, "without_it_on_the_same_k_points": {"sizes_of_spin_moments_μB": {"Co": 1.2}}, "list_of_orders": [{"order": "parallel spins", "energy_meV_per_magnetic_atom": 0}, {"order": "spins opposed in none of the Co–Co pairs at 2.56 Å, none at 3.62 Å and all at 6.23 Å", "energy_meV_per_magnetic_atom": 6.2}, {"order": "the ground state's order (spins opposed in 1/4 of the Co–Co pairs at 2.56 Å, half at 3.62 Å and all at 6.23 Å)", "energy_meV_per_magnetic_atom": 10.4}, {"order": "spins opposed in half of the Co–Co pairs at 2.56 Å, half at 3.62 Å and all at 6.23 Å", "energy_meV_per_magnetic_atom": 21}, {"order": "spins opposed in all of the Co–Co pairs at 2.56 Å, none at 3.62 Å and all at 6.23 Å (0.7 μB on Co)", "energy_meV_per_magnetic_atom": 97}]}, "structure": {"cell": {"a": 3.634, "c": 6.233}, "sites": [["Co", "2c", 0.5, 0, 0], ["Pd", "1a", 0, 0, 0.3578], ["Pt", "1b", 0.5, 0.5, 0.6455], ["Ge", "1a", 0, 0, 0.7499], ["Ge", "1b", 0.5, 0.5, 0.2489]], "relaxed_in": "r²SCAN", "starting_structure": "a calculated one from the Open Quantum Materials Database"}, "ground_state": {"method": "r²SCAN", "program": "dft", "energy_above_hull_meV_per_atom": 115}, "notes_on_the_results": {"notes": ["By their coarse meshes of k-points, the list's energies can be several meV off.", "Spins are opposed in 1/4 of the Co–Co pairs at 2.57 Å and in half at 3.63 Å. The spins form (112) layers 2.0 Å apart, two up and two down.", "This is the lowest state found from ten collinear starts. The list's distances and energies, per Co, are from rougher runs with fewer k-points, on the structure relaxed from parallel spins. With the two compared states relaxed and with the full k-points, this state lies 14.8 meV per Co below parallel spins. The list leaves out further states, from +49 up.", "In its magnetic order, a distortion strains the crystal by up to 1.4% and shifts atoms by up to 0.06 Å, which is averaged out in the structure that is given."]}}